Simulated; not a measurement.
{"series": "Ions by the loss of X from ScX, in the gas", "what_changes": "the ligand X", "about": "These values are gathered from the members' own records, and the series may have further members that aren't given here. A pair of members is compared in the methods that have both. The methods disagree on it if two put it in opposite orders, each by more than any stated margin, and it's otherwise too close to tell if one is within that margin. Signs are counted likewise. A percentage is null where the mean size is within the margin. Agreement between methods doesn't show that they're right.", "quantities": [{"quantity": "the threshold at 0 K of dissociative attachment, with the electron on what is lost, in eV", "methods_and_checks": ["A threshold is the least energy that an electron has to bring for the parts at rest, with no barrier or resonance calculated, and a negative one means that the step gives out energy. Single points in PySCF, in a triple-zeta basis with diffuse functions (quadruple zeta for CCSD(T)), on ωB97X-D3(BJ) structures, with a shared spin–orbit shift and, unless the value is vertical, zero-point energy. A member may never have been made. Each ion has the lowest form that any start reached. Other isomers weren't searched for, and may lie lower. Thresholds of attachment aren't checked against measurements."], "members": [{"member": "e⁻ + ScCp → Sc + Cp⁻ (X = Cp)", "ωB97M-V": 1.64, "PBE0-D3(BJ)": 2.04, "r²SCAN-D4": 2.26, "B2GP-PLYP-D3(BJ)": 1.7, "CCSD(T)": 1.79}, {"member": "e⁻ + Sc(MeCp) → Sc + MeCp⁻ (X = MeCp, methylcyclopentadienyl)", "ωB97M-V": 1.71, "PBE0-D3(BJ)": 2.12, "r²SCAN-D4": 2.33, "B2GP-PLYP-D3(BJ)": 1.78, "CCSD(T)": 1.88}, {"member": "e⁻ + ScH → Sc + H⁻ (X = H)", "note": "The methods disagree on the spin of ScH: the triplet is lower in PBE0-D3(BJ) and r²SCAN-D4, by up to 0.02 eV. The relaxed ScH is taken as the singlet in every method. In ωB97M-V, ScH is a mixture of spins (⟨S²⟩ is 0.34, against 0.00 for a pure singlet), and no energy is corrected for that.", "ωB97M-V": 1.52, "PBE0-D3(BJ)": 1.72, "r²SCAN-D4": 1.89, "B2GP-PLYP-D3(BJ)": 1.61, "CCSD(T)": 1.54}, {"member": "e⁻ + ScMe → Sc + CH3⁻ (X = Me)", "note": "In ωB97M-V, ScMe is a mixture of spins (⟨S²⟩ is 0.18, against 0.00 for a pure singlet), and no energy is corrected for that.", "ωB97M-V": 2.21, "PBE0-D3(BJ)": 2.42, "r²SCAN-D4": 2.59, "B2GP-PLYP-D3(BJ)": 2.23, "CCSD(T)": 2.3}, {"member": "e⁻ + ScF → Sc + F⁻ (X = F)", "note": "In ωB97M-V, ScF is a mixture of spins (⟨S²⟩ is 0.35, against 0.00 for a pure singlet), and no energy is corrected for that.", "ωB97M-V": 2.77, "PBE0-D3(BJ)": 2.93, "r²SCAN-D4": 3.25, "B2GP-PLYP-D3(BJ)": 2.77, "CCSD(T)": 2.93}, {"member": "e⁻ + ScCl → Sc + Cl⁻ (X = Cl)", "note": "The methods disagree on the spin of ScCl: the triplet is lower in PBE0-D3(BJ) and r²SCAN-D4, by up to 0.09 eV. The relaxed ScCl is taken as the singlet in every method. In ωB97M-V, ScCl is a mixture of spins (⟨S²⟩ is 0.41, against 0.00 for a pure singlet), and no energy is corrected for that.", "ωB97M-V": 0.93, "PBE0-D3(BJ)": 1.12, "r²SCAN-D4": 1.38, "B2GP-PLYP-D3(BJ)": 0.97, "CCSD(T)": 1.01}, {"member": "e⁻ + ScBr → Sc + Br⁻ (X = Br)", "note": "The methods disagree on the spin of ScBr: the singlet is lower in ωB97M-V, by up to 0.06 eV. The relaxed ScBr is taken as the triplet in every method.", "ωB97M-V": 0.46, "PBE0-D3(BJ)": 0.83, "r²SCAN-D4": 1.05, "B2GP-PLYP-D3(BJ)": 0.58, "CCSD(T)": 0.43}, {"member": "e⁻ + ScI → Sc + I⁻ (X = I)", "note": "The methods disagree on the spin of ScI: the singlet is lower in ωB97M-V, by up to 0.03 eV. The relaxed ScI is taken as the triplet in every method.", "ωB97M-V": -0.04, "PBE0-D3(BJ)": 0.34, "r²SCAN-D4": 0.55, "B2GP-PLYP-D3(BJ)": 0.15, "CCSD(T)": -0.08}, {"member": "e⁻ + Sc(NH2) → Sc + NH2⁻ (X = NH2, amido)", "note": "In the reference determinant of CCSD(T), Sc(NH2) is a mixture of spins (⟨S²⟩ is 0.28, against 0.00 for a pure singlet), which makes CCSD(T) and B2GP-PLYP-D3(BJ) less sure.", "ωB97M-V": 2.91, "PBE0-D3(BJ)": 3.09, "r²SCAN-D4": 3.27, "B2GP-PLYP-D3(BJ)": 2.92, "CCSD(T)": 3.07}, {"member": "e⁻ + Sc(OH) → Sc + OH⁻ (X = OH, hydroxo)", "note": "In ωB97M-V, Sc(OH) is a mixture of spins (⟨S²⟩ is 0.17, against 0.00 for a pure singlet), and no energy is corrected for that.", "ωB97M-V": 3.13, "PBE0-D3(BJ)": 3.29, "r²SCAN-D4": 3.51, "B2GP-PLYP-D3(BJ)": 3.16, "CCSD(T)": 3.33}, {"member": "e⁻ + Sc(OMe) → Sc + OCH3⁻ (X = OMe, methoxo)", "note": "In the reference determinant of CCSD(T), Sc(OMe) is a mixture of spins (⟨S²⟩ is 0.22, against 0.00 for a pure singlet), which makes CCSD(T) and B2GP-PLYP-D3(BJ) less sure.", "ωB97M-V": 2.89, "PBE0-D3(BJ)": 3.0, "r²SCAN-D4": 3.21, "B2GP-PLYP-D3(BJ)": 3.02, "CCSD(T)": 3.22}, {"member": "e⁻ + Sc(SH) → Sc + SH⁻ (X = SH, sulfanyl)", "note": "The methods disagree on the spin of Sc(SH): the triplet is lower in PBE0-D3(BJ) and r²SCAN-D4, by up to 0.03 eV. The relaxed Sc(SH) is taken as the singlet in every method. In ωB97M-V, Sc(SH) is a mixture of spins (⟨S²⟩ is 0.35, against 0.00 for a pure singlet), and no energy is corrected for that.", "ωB97M-V": 0.93, "PBE0-D3(BJ)": 1.16, "r²SCAN-D4": 1.4, "B2GP-PLYP-D3(BJ)": 0.99, "CCSD(T)": 0.93}], "agreement": {"margin": 0.05, "all methods": {"on_each_member's_sign": {"agree": 11, "disagree": 1}, "on_each_pair's_order": {"agree": 62, "disagree": 1, "too_close_to_tell": 3}}, "PBE0-D3(BJ) against ωB97M-V": {"on_each_member's_sign": {"agree": 11, "disagree": 0, "too_close_to_tell": 1}, "on_each_pair's_order": {"agree": 64, "disagree": 0, "too_close_to_tell": 2}, "mean_difference": 0.25, "mean_absolute_difference_as_percent_of_the_mean_size": 14.2, "mean_absolute_difference_in_changes_between_members_as_percent_of_their_mean_size": 9.9}, "r²SCAN-D4 against ωB97M-V": {"on_each_member's_sign": {"agree": 11, "disagree": 0, "too_close_to_tell": 1}, "on_each_pair's_order": {"agree": 62, "disagree": 0, "too_close_to_tell": 4}, "mean_difference": 0.469, "mean_absolute_difference_as_percent_of_the_mean_size": 26.6, "mean_absolute_difference_in_changes_between_members_as_percent_of_their_mean_size": 10.4}, "B2GP-PLYP-D3(BJ) against ωB97M-V": {"on_each_member's_sign": {"agree": 11, "disagree": 0, "too_close_to_tell": 1}, "on_each_pair's_order": {"agree": 64, "disagree": 0, "too_close_to_tell": 2}, "mean_difference": 0.0683, "mean_absolute_difference_as_percent_of_the_mean_size": 3.9, "mean_absolute_difference_in_changes_between_members_as_percent_of_their_mean_size": 5.2}, "CCSD(T) against ωB97M-V": {"on_each_member's_sign": {"agree": 11, "disagree": 0, "too_close_to_tell": 1}, "on_each_pair's_order": {"agree": 64, "disagree": 0, "too_close_to_tell": 2}, "mean_difference": 0.107, "mean_absolute_difference_as_percent_of_the_mean_size": 6.8, "mean_absolute_difference_in_changes_between_members_as_percent_of_their_mean_size": 10.2}}}, {"quantity": "the threshold at 0 K of dissociative ionisation, in eV", "methods_and_checks": ["A threshold is the least energy that an electron has to bring for the parts at rest, with no barrier or resonance calculated, and a negative one means that the step gives out energy. Single points in PySCF, in a triple-zeta basis with diffuse functions (quadruple zeta for CCSD(T)), on ωB97X-D3(BJ) structures, with a shared spin–orbit shift and, unless the value is vertical, zero-point energy. A member may never have been made. Each ion has the lowest form that any start reached. Other isomers weren't searched for, and may lie lower. The check that follows covers only the members that are marked as within it. On 16 measured thresholds of dissociative ionisation (of halomethanes, three hydrides and three carbonyls), ωB97M-V is off by a mean of 0.25 eV (2.1%), which passes the limit of 3% that was set beforehand, as do its trends."], "members": [{"member": "e⁻ + ScCp → Sc⁺ + Cp + 2 e⁻ (X = Cp)", "note": "In r²SCAN-D4, Sc⁺ slid away from the electronic state that it started in.", "ωB97M-V": 9.89, "PBE0-D3(BJ)": 10.11, "r²SCAN-D4": 10.07, "B2GP-PLYP-D3(BJ)": 10.01, "CCSD(T)": 10.17}, {"member": "e⁻ + Sc(MeCp) → Sc⁺ + MeCp + 2 e⁻ (X = MeCp, methylcyclopentadienyl)", "note": "In r²SCAN-D4, Sc⁺ slid away from the electronic state that it started in.", "ωB97M-V": 9.78, "PBE0-D3(BJ)": 10.0, "r²SCAN-D4": 9.96, "B2GP-PLYP-D3(BJ)": 9.9, "CCSD(T)": 10.1}, {"member": "e⁻ + ScH → Sc⁺ + H + 2 e⁻ (X = H)", "note": "The methods disagree on the spin of ScH: the triplet is lower in PBE0-D3(BJ) and r²SCAN-D4, by up to 0.02 eV. The relaxed ScH is taken as the singlet in every method. In ωB97M-V, ScH is a mixture of spins (⟨S²⟩ is 0.34, against 0.00 for a pure singlet), and no energy is corrected for that. Its own record has more doubts.", "ωB97M-V": 8.75, "PBE0-D3(BJ)": 8.64, "r²SCAN-D4": 8.69, "B2GP-PLYP-D3(BJ)": 8.59, "CCSD(T)": 8.82}, {"member": "e⁻ + ScMe → Sc⁺ + CH3 + 2 e⁻ (X = Me)", "note": "In ωB97M-V, ScMe is a mixture of spins (⟨S²⟩ is 0.18, against 0.00 for a pure singlet), and no energy is corrected for that. In r²SCAN-D4, Sc⁺ slid away from the electronic state that it started in.", "ωB97M-V": 8.74, "PBE0-D3(BJ)": 8.68, "r²SCAN-D4": 8.58, "B2GP-PLYP-D3(BJ)": 8.65, "CCSD(T)": 8.91}, {"member": "e⁻ + ScF → Sc⁺ + F + 2 e⁻ (X = F)", "note": "In ωB97M-V, ScF is a mixture of spins (⟨S²⟩ is 0.35, against 0.00 for a pure singlet), and no energy is corrected for that. In r²SCAN-D4, Sc⁺ slid away from the electronic state that it started in.", "ωB97M-V": 12.58, "PBE0-D3(BJ)": 12.49, "r²SCAN-D4": 12.66, "B2GP-PLYP-D3(BJ)": 12.59, "CCSD(T)": 12.83}, {"member": "e⁻ + ScCl → Sc⁺ + Cl + 2 e⁻ (X = Cl)", "note": "The methods disagree on the spin of ScCl: the triplet is lower in PBE0-D3(BJ) and r²SCAN-D4, by up to 0.09 eV. The relaxed ScCl is taken as the singlet in every method. In ωB97M-V, ScCl is a mixture of spins (⟨S²⟩ is 0.41, against 0.00 for a pure singlet), and no energy is corrected for that. Its own record has more doubts.", "ωB97M-V": 10.99, "PBE0-D3(BJ)": 10.98, "r²SCAN-D4": 11.08, "B2GP-PLYP-D3(BJ)": 10.95, "CCSD(T)": 11.09}, {"member": "e⁻ + ScBr → Sc⁺ + Br + 2 e⁻ (X = Br)", "note": "The methods disagree on the spin of ScBr: the singlet is lower in ωB97M-V, by up to 0.06 eV. The relaxed ScBr is taken as the triplet in every method. The spin–orbit shift, which is only rough for a transition metal's ions, is 0.15 eV for this value. Its own record has more doubts.", "ωB97M-V": 10.16, "PBE0-D3(BJ)": 10.42, "r²SCAN-D4": 10.51, "B2GP-PLYP-D3(BJ)": 10.28, "CCSD(T)": 10.25}, {"member": "e⁻ + ScI → Sc⁺ + I + 2 e⁻ (X = I)", "note": "The methods disagree on the spin of ScI: the singlet is lower in ωB97M-V, by up to 0.03 eV. The relaxed ScI is taken as the triplet in every method. The spin–orbit shift, which is only rough for a transition metal's ions, is 0.29 eV for this value. Its own record has more doubts.", "ωB97M-V": 9.35, "PBE0-D3(BJ)": 9.65, "r²SCAN-D4": 9.68, "B2GP-PLYP-D3(BJ)": 9.53, "CCSD(T)": 9.41}, {"member": "e⁻ + Sc(NH2) → Sc⁺ + NH2 + 2 e⁻ (X = NH2, amido)", "note": "In the reference determinant of CCSD(T), Sc(NH2) is a mixture of spins (⟨S²⟩ is 0.28, against 0.00 for a pure singlet), which makes CCSD(T) and B2GP-PLYP-D3(BJ) less sure. In r²SCAN-D4, Sc⁺ slid away from the electronic state that it started in.", "ωB97M-V": 10.05, "PBE0-D3(BJ)": 9.97, "r²SCAN-D4": 9.93, "B2GP-PLYP-D3(BJ)": 10.03, "CCSD(T)": 10.35}, {"member": "e⁻ + Sc(OH) → Sc⁺ + OH + 2 e⁻ (X = OH, hydroxo)", "note": "ωB97M-V is 0.36 eV from CCSD(T) for this value, so the main value is unsure. In ωB97M-V, Sc(OH) is a mixture of spins (⟨S²⟩ is 0.17, against 0.00 for a pure singlet), and no energy is corrected for that. Its own record has more doubts.", "ωB97M-V": 11.31, "PBE0-D3(BJ)": 11.21, "r²SCAN-D4": 11.25, "B2GP-PLYP-D3(BJ)": 11.36, "CCSD(T)": 11.67}, {"member": "e⁻ + Sc(OMe) → Sc⁺ + OCH3 + 2 e⁻ (X = OMe, methoxo)", "note": "ωB97M-V is 0.50 eV from CCSD(T) for this value, so the main value is unsure. In the reference determinant of CCSD(T), Sc(OMe) is a mixture of spins (⟨S²⟩ is 0.22, against 0.00 for a pure singlet), which makes CCSD(T) and B2GP-PLYP-D3(BJ) less sure. Its own record has more doubts.", "ωB97M-V": 10.82, "PBE0-D3(BJ)": 10.71, "r²SCAN-D4": 10.73, "B2GP-PLYP-D3(BJ)": 10.99, "CCSD(T)": 11.32}, {"member": "e⁻ + Sc(SH) → Sc⁺ + SH + 2 e⁻ (X = SH, sulfanyl)", "note": "The methods disagree on the spin of Sc(SH): the triplet is lower in PBE0-D3(BJ) and r²SCAN-D4, by up to 0.03 eV. The relaxed Sc(SH) is taken as the singlet in every method. In ωB97M-V, Sc(SH) is a mixture of spins (⟨S²⟩ is 0.35, against 0.00 for a pure singlet), and no energy is corrected for that. Its own record has more doubts.", "ωB97M-V": 9.67, "PBE0-D3(BJ)": 9.69, "r²SCAN-D4": 9.73, "B2GP-PLYP-D3(BJ)": 9.63, "CCSD(T)": 9.74}], "agreement": {"margin": 0.05, "all methods": {"on_each_member's_sign": {"agree": 12, "disagree": 0}, "on_each_pair's_order": {"agree": 60, "disagree": 4, "too_close_to_tell": 2}}, "PBE0-D3(BJ) against ωB97M-V": {"on_each_member's_sign": {"agree": 12, "disagree": 0}, "on_each_pair's_order": {"agree": 62, "disagree": 1, "too_close_to_tell": 3}, "mean_difference": 0.0383, "mean_absolute_difference_as_percent_of_the_mean_size": 1.3, "mean_absolute_difference_in_changes_between_members_as_percent_of_their_mean_size": 14.3}, "r²SCAN-D4 against ωB97M-V": {"on_each_member's_sign": {"agree": 12, "disagree": 0}, "on_each_pair's_order": {"agree": 62, "disagree": 1, "too_close_to_tell": 3}, "mean_difference": 0.065, "mean_absolute_difference_as_percent_of_the_mean_size": 1.4, "mean_absolute_difference_in_changes_between_members_as_percent_of_their_mean_size": 15.8}, "B2GP-PLYP-D3(BJ) against ωB97M-V": {"on_each_member's_sign": {"agree": 12, "disagree": 0}, "on_each_pair's_order": {"agree": 63, "disagree": 0, "too_close_to_tell": 3}, "mean_difference": 0.035, "mean_absolute_difference_as_percent_of_the_mean_size": 0.9, "mean_absolute_difference_in_changes_between_members_as_percent_of_their_mean_size": 10.1}, "CCSD(T) against ωB97M-V": {"on_each_member's_sign": {"agree": 12, "disagree": 0}, "on_each_pair's_order": {"agree": 63, "disagree": 2, "too_close_to_tell": 1}, "mean_difference": 0.214, "mean_absolute_difference_as_percent_of_the_mean_size": 2.1, "mean_absolute_difference_in_changes_between_members_as_percent_of_their_mean_size": 13.0}}}]}